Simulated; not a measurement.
{"formula": "TlAgI2", "space_group": "I4/mcm", "property": "spin–orbit splittings at the band edges", "method": {"name": "r²SCAN with spin–orbit coupling", "program": "dft", "known_error": "In our tests on 11 semiconductors with no atom heavier than tellurium, r²SCAN's split-off energies were typically 5% under the measured ones (in Carrier and Wei, arXiv:cond-mat/0403409), while its gaps are usually too narrow, and its spin splittings have had only one test against measurement (Sakano et al., arXiv:1205.3005)."}, "notes": ["The bands, and so the gap, were made self-consistent with spin–orbit coupling, with no atom moved.", "The crystal has an inversion, which with time reversal keeps every level twofold, so no band's spins are split.", "Coordinates of k are in the reciprocal axes of the conventional cell.", "The remaining notes are on the crystal's structure and ground state.", "r²SCAN+rVV10 puts Cu's and Ag's filled d levels too high, so such a compound's gap is typically 1 to 2 eV too narrow, and can close.", "With spin–orbit coupling a gap in r²SCAN+rVV10 is usually too narrow, so it needn't be nearer the real one than the gap without."], "caution": "The crystal's structure or ground state is in some doubt; see the notes after the results.", "structure": {"cell": {"a": 8.285, "c": 7.673}, "sites": [["Tl", "4a", 0, 0, 0.25], ["Ag", "4b", 0, 0.5, 0.25], ["I", "8h", 0.1821, 0.6821, 0]], "relaxed_in": "r²SCAN+rVV10", "starting_structure": "a measured one from the Crystallography Open Database"}, "values": {"r²SCAN_gap_without_the_coupling_eV": 1.8, "r²SCAN_gap_with_the_coupling_eV": 1.48, "valence_top_at": "zone-boundary point k = (1, 0, 0)", "conduction_bottom_at": "zone-boundary point k = (1, 0, 0)", "valence_spin_splitting_meV": 0, "valence_spin_splitting_coefficient_α_eV_Å": 0, "conduction_spin_splitting_meV": 0, "conduction_spin_splitting_coefficient_α_eV_Å": 0}, "ground_state": {"method": "r²SCAN+rVV10", "program": "dft", "energy_above_hull_meV_per_atom": 0, "magnetic_order": "none"}, "notes_on_the_results": {"notes": ["Without the coupling, the valence edge at the zone-boundary point k = (1, 0, 0) has three levels within 426 meV. With it, the second pair of levels there lies 340 meV lower than the first, and the third 608 meV lower. The closest fit to one threefold level has a split-off energy of 329 meV. That doesn't count as a value, since levels so far apart may be unrelated, and fit by chance.", "Without the coupling, the conduction edge isn't a threefold level that lies clear of the other bands, so it gets no split-off energy.", "The remaining notes are on the crystal's structure and ground state.", "Learned potentials relaxed some other structures of this formula and put them higher, and DFT didn't calculate them, so one may still be lower."]}, "run_times": {"this_property": ["r²SCAN single point, 2 runs (8 atoms): 7 s (32 k-points) and 9 s (192 k-points) on 4 vCPUs (AMD EPYC).", "r²SCAN single point with band energies, 2 runs (8 atoms, 32 k-points): 5 s (bands at 3 k-points) and 7 s (bands at 36 k-points) on 4 vCPUs (AMD EPYC).", "r²SCAN+SOC single point with band energies (8 atoms, 32 k-points, with a search for the band edges over many further k-points): 10 s on 16 vCPUs (AMD EPYC).", "Together these used 4.5 vCPU-minutes."]}}